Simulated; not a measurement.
{"formula": "C14H13CuN5O2", "space_group": "P-1", "property": "orbital make-up of the electronic states", "method": {"name": "r²SCAN+rVV10, with Löwdin's projections of the states", "program": "our DFT code", "known_error": "In our tests on 61 crystals, our DFT code and VASP agreed within 0.05 eV on a centre and 1 point on a share nine times in ten, but another choice of orbitals often changes a share by 10 to 60% of itself, and typically moves a centre by 0.1 eV, or by 0.3 for an early metal's d and 0.7 for a metal's p."}, "notes": ["Our DFT code projects the states on free atoms' orbitals, made orthogonal by Löwdin's method, and our own script averages over energy, so counts and shares are approximate.", "A shell's centre is the mean energy of the middle 80% of its filled states, over all its element's atoms, and its marks are the means around their 10% and 90% points. Its count includes its share of the bonds, so a formally empty shell has one too.", "What a shell has below the lowest energy that is counted, as in the 2s bands of N, O and F, is left out, so its count can be short.", "Energies are from the valence-band top, and states are counted down to −12 eV. A shell may have gaps between its marks, so its centre is a mean and needn't be a level. Weight in a distant band can pull a mark far out, and the centre too.", "The shares of the highest filled and the lowest empty state are means over any states that are degenerate with them. Those within 0.3 eV can differ, since a flatter band nearby can outweigh that state.", "The rest of the states lies in shells that aren't named, such as most elements' outer s, or in no orbital, as between the atoms. Most metals' empty p shells aren't projected on, so their neighbours' counts and shares take in part of that weight.", "The remaining notes are on the crystal's structure and ground state.", "r²SCAN makes azides too stable beside N₂. So an azide can seem stable though the real one would release energy by giving off N₂.", "r²SCAN binds monovalent Cu in oxides too weakly against divalent Cu and the metal, by about 0.1 eV for each Cu atom in our test against measurement. So it makes Cu₂O unstable against CuO and Cu, though the real one is stable.", "Without a U, the gap in r²SCAN+rVV10 of a compound with moments on an open d shell can be several times too narrow.", "r²SCAN+rVV10 can choose the wrong magnetic order, or give one to a crystal that really has none."], "structure": {"cell": {"a": 6.484, "b": 10.05, "c": 10.422, "alpha": 88.07, "beta": 82.42, "gamma": 75.69}, "sites": [["Cu", "2i", 0.2097, 0.0113, 0.1434], ["C", "2i", 0.1053, 0.5159, 0.8164], ["C", "2i", 0.2015, 0.271, 0.8183], ["C", "2i", 0.2098, 0.8527, 0.3929], ["C", "2i", 0.2251, 0.1482, 0.8952], ["C", "2i", 0.236, 0.7343, 0.4672], ["C", "2i", 0.2371, 0.2647, 0.6848], ["C", "2i", 0.2812, 0.0215, 0.8259], ["C", "2i", 0.2929, 0.6082, 0.4047], ["C", "2i", 0.2956, 0.7276, 0.2028], ["C", "2i", 0.295, 0.1384, 0.6196], ["C", "2i", 0.3059, 0.8919, 0.8894], ["C", "2i", 0.3153, 0.0189, 0.689], ["C", "2i", 0.3234, 0.6049, 0.2707], ["C", "2i", 0.3255, 0.7308, 0.0583], ["O", "2i", 0.1412, 0.3898, 0.8875], ["O", "2i", 0.1927, 0.1594, 0.0204], ["N", "2i", 0.1194, 0.1432, 0.285], ["N", "2i", 0.2243, 0.2218, 0.301], ["N", "2i", 0.2391, 0.8494, 0.2632], ["N", "2i", 0.2859, 0.8719, 0.0128], ["N", "2i", 0.3218, 0.299, 0.3229], ["H", "2i", -0.0036, 0.5165, 0.7449], ["H", "2i", 0.0306, 0.5965, 0.887], ["H", "2i", 0.164, 0.9543, 0.4354], ["H", "2i", 0.2079, 0.7428, 0.5716], ["H", "2i", 0.2205, 0.3582, 0.6284], ["H", "2i", 0.2146, 0.6785, 0.0223], ["H", "2i", 0.257, 0.5326, 0.7675], ["H", "2i", 0.3127, 0.5124, 0.4582], ["H", "2i", 0.3232, 0.1374, 0.515], ["H", "2i", 0.3484, 0.8023, 0.8256], ["H", "2i", 0.3589, 0.9199, 0.6413], ["H", "2i", 0.3648, 0.5081, 0.2195], ["H", "2i", 0.4901, 0.6751, 0.0223]], "relaxed_in": "r²SCAN+rVV10", "starting_structure": "a measured one from the Crystallography Open Database"}, "values": {"filled_shells": {"Cu 3d": {"electrons_per_atom": 9.3, "centre_eV": -2.78, "lower_mark_eV": -5.0, "upper_mark_eV": -1.5}, "C 2p": {"electrons_per_atom": 2.7, "centre_eV": -5.76, "lower_mark_eV": -9.7, "upper_mark_eV": -2.0}, "O 2p": {"electrons_per_atom": 4.5, "centre_eV": -4.7, "lower_mark_eV": -8.4, "upper_mark_eV": -1.1}, "N 2p": {"electrons_per_atom": 3.3, "centre_eV": -5.1, "lower_mark_eV": -8.5, "upper_mark_eV": -0.9}, "H 1s": {"electrons_per_atom": 0.7, "centre_eV": -6.36, "lower_mark_eV": -9.9, "upper_mark_eV": -3.6}}, "shares_within_0.3_eV_of_the_valence_band_top_percent": {"C 2p": 39, "O 2p": 24, "N 2p": 19, "Cu 3d": 12, "H 1s": 2, "the rest": 4}, "shares_within_0.3_eV_of_the_conduction_band_bottom_percent": {"Cu 3d": 51, "N 2p": 26, "O 2p": 9, "C 2p": 3, "H 1s": 2, "the rest": 9}, "shares_of_the_highest_filled_state_percent": {"C 2p": 60, "O 2p": 31, "N 2p": 4, "Cu 3d": 2, "H 1s": 1, "the rest": 2}, "shares_of_the_lowest_empty_state_percent": {"Cu 3d": 51, "N 2p": 25, "O 2p": 9, "C 2p": 3, "H 1s": 2, "the rest": 9}}, "ground_state": {"method": "r²SCAN+rVV10", "program": "our DFT code", "energy_above_hull_meV_per_atom": 284, "magnetic_order": "antiferromagnetic"}, "notes_on_the_results": {"notes": ["The remaining notes are on the crystal's structure and ground state.", "Its volume ends 7% smaller than in the measured structure from which it began. The calculation leaves out thermal and zero-point expansion."]}, "run_times": {"this_property": ["Our DFT code, r²SCAN+rVV10 single point with density of states (70 atoms, 36 k-points, 324-point k-mesh for the density of states, spin-polarised): 11 min on 16 vCPUs (AMD EPYC)."]}}